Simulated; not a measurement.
{"formula": "C6H15N3O7", "space_group": "P2_1", "property": "effective masses", "method": {"name": "r²SCAN+rVV10 without spin–orbit coupling or phonons, as the bare bands' conductivity masses, averaged over each edge's carriers at 300 K", "program": "The DFT code and BoltzTraP2 26.3.1"}, "notes": ["A carrier's mass is the harmonic mean over directions.", "The distance to the next band is the least at one k-point, among the states within 0.1 eV of the edge.", "A density-of-states mass gives the effective density of states at 300 K, and can lie under the conductivity mass where a band isn't parabolic.", "Values are capped at 50 mₑ. A heavier mass is only rough, and the interpolation's noise can make it far too light.", "Coordinates of k are in the reciprocal axes of the conventional cell.", "The remaining notes are on the crystal's structure and ground state.", "In a crystal of molecules, the gap in r²SCAN+rVV10 was typically 35 to 45% narrower than by G₀W₀ in our tests."], "caution": "Some of these results are doubtful; see the notes after them.", "values": {"electron_mass_mₑ": "over 50", "electron_masses_by_direction_mₑ": {"at 5° from [101]": "over 50", "along b": "over 50", "at 24° from [10−1]": "over 50"}, "electron_density_of_states_mass_mₑ": 21, "effective_density_of_conduction_states_at_300_K_per_cm3": 2.4e+21, "conduction_bottom_at": "zone-boundary point k = (0.5, 0, −0.5)", "distance_to_the_next_conduction_band_eV": 0.0, "hole_mass_mₑ": "over 50", "hole_masses_by_direction_mₑ": {"along b": 24, "along c": "over 50", "normal to the bc plane": "over 50"}, "hole_density_of_states_mass_mₑ": 26, "effective_density_of_valence_states_at_300_K_per_cm3": 3.4e+21, "valence_top_at": "zone-boundary point k = (0.5, 0, −0.5)", "distance_to_the_next_valence_band_eV": 0.0}, "structure": {"cell": {"a": 7.532, "b": 5.407, "c": 12.635, "beta": 94.31}, "sites": [["C", "2a", 0.054, 0, 0.3978], ["C", "2a", 0.2188, 0.9578, 0.8702], ["C", "2a", 0.2388, 0.2386, 0.8625], ["C", "2a", 0.2478, 0.0515, 0.4342], ["C", "2a", 0.297, 0.9163, 0.5374], ["C", "2a", 0.4347, 0.307, 0.8792], ["H", "2a", 0.0324, 0.5465, 0.5397], ["H", "2a", 0.0048, 0.3333, 0.932], ["H", "2a", 0.0126, 0.1094, 0.3276], ["H", "2a", 0.0348, 0.8046, 0.3783], ["H", "2a", 0.1623, 0.5533, 0.9463], ["H", "2a", 0.1747, 0.2914, 0.0195], ["H", "2a", 0.1831, 0.3041, 0.7855], ["H", "2a", 0.263, 0.9419, 0.6944], ["H", "2a", 0.2712, 0.2485, 0.4462], ["H", "2a", 0.3224, 0.0438, 0.2797], ["H", "2a", 0.3595, 0.7752, 0.3439], ["H", "2a", 0.4521, 0.5063, 0.8716], ["H", "2a", 0.4912, 0.2478, 0.9573], ["H", "2a", 0.4925, 0.0267, 0.3726], ["H", "2a", 0.5075, 0.2153, 0.8193], ["O", "2a", 0.1514, 0.6296, 0.1761], ["O", "2a", 0.188, 0.868, 0.9579], ["O", "2a", 0.2227, 0.24, 0.1668], ["O", "2a", 0.2454, 0.8296, 0.7888], ["O", "2a", 0.2582, 0.0431, 0.6195], ["O", "2a", 0.3359, 0.4667, 0.2963], ["O", "2a", 0.3577, 0.7054, 0.5374], ["N", "2a", 0.1391, 0.3614, 0.9447], ["N", "2a", 0.2351, 0.4478, 0.2127], ["N", "2a", 0.3646, 0.9661, 0.352]], "relaxed_in": "r²SCAN+rVV10", "starting_structure": "a measured one from the Crystallography Open Database"}, "ground_state": {"method": "r²SCAN+rVV10", "program": "dft", "energy_above_hull_meV_per_atom": 240, "magnetic_order": "none"}, "notes_on_the_results": {"notes": ["Electrons, whose edge lies at the zone-boundary point k = (0.5, 0, −0.5): 56 mₑ at 5° from [101], 69 along b and 130 at 24° from [10−1], with a harmonic mean of 75. Their density-of-states mass, with all bands and valleys, is 20.9 mₑ. At the edge's own wavevector, the next band lies 0.07 eV higher. Among the states within 0.1 eV of the edge, that vertical distance falls to zero.", "Holes, whose edge lies at the zone-boundary point k = (0.5, 0, −0.5): 23.5 mₑ along b, 87 along c and 510 normal to the bc plane, with a harmonic mean of 54. Their density-of-states mass, with all bands and valleys, is 26.2 mₑ. At the edge's own wavevector, the next band lies 0.01 eV lower. Among the states within 0.1 eV of the edge, that vertical distance falls to zero.", "HSE06 puts the valence top at zone-boundary point k = (0, 0.5, 0), so the holes' masses may differ from these.", "The remaining notes are on the crystal's structure and ground state.", "Its volume ends 6% smaller than in the measured structure from which it began. The calculation leaves out thermal and zero-point expansion."], "on_the_method": {"known_error": "We have no test on crystals of molecules or on bands as narrow as its electrons' and holes', whose masses depend strongly on the functional, and whose real carriers often hop as small polarons."}}, "run_times": {"this_property": ["r²SCAN+rVV10 single point with band energies, 5 runs (62 atoms, 18 k-points): from 12 s (bands at 2 k-points) to 4.0 min (bands at 320 k-points) on 16 vCPUs, summing to 8.4 min.", "BoltzTraP2, band interpolation and Boltzmann transport (62 atoms, 8 bands, 49 irreducible k-points): 4 s on 4 vCPUs (AMD EPYC).", "Together these used 2.3 vCPU-hours."]}}